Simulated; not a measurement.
{"material": "Al(111) on CoSi(110) (FeSi structure)", "family": "metal films on ceramics with which they would react", "design": {"metal": "Al(111)", "substrate": "CoSi(110)"}, "interface": "Al(111) on CoSi(110) (FeSi structure)", "metal_structure": "fcc", "model": "A clean film on a clean face, at 0 K. It is strained to a common cell with at least six of its atoms to a layer, and never to a smaller one or a multiple of that, even where the two lattices match, so it usually meets the face at many different sites. The work of adhesion is the work to part them, or twice the metal's surface energy if that is less. The contact angle follows from it by the Young–Dupré equation.", "method": "r²SCAN+rVV10 with PAW at 450 eV, in the DFT code. The learned potential PET-MAD searched for the face's reconstruction and the film's placing, and DFT relaxed the lowest that it found, with the ceramic's lower half held and the film's outer layers rigid. There is no dipole correction. Each material's crystal and surface energy, and an insulator's band edges, were calculated once beforehand, and aren't among this design's timed runs.", "check_against_measurements": {"summary": "This method failed its check. On 45 pairs that would react, changes in the work of adhesion were 1.3 J/m² from those of liquid drops, mostly read at second hand, where 0.45 was allowed and predicting none gives 0.94. Under half of the large changes had the right sign. The drops' works were divided by 0.78, for temperature. A real drop lies on the products of its reaction, while this film lies on the unreacted crystal. The angle was not scored, and the height and any barrier are unchecked.", "properties": {}}, "caution": "Some of these results are doubtful; see the notes after them.", "work_of_adhesion_J_per_m2": 2.06, "work_to_part_J_per_m2": 2.35, "work_to_part_before_sides_relax_J_per_m2": 3.25, "work_to_part_by_PET_MAD_J_per_m2": 1.96, "given_back_as_sides_relax_J_per_m2": {"film": 0.74, "ceramic": 0.16}, "contact_angle_degrees": 0, "metal_surface_energy_J_per_m2": 1.03, "ceramic_surface_energy_mean_of_both_faces_J_per_m2": 2.45, "first_layer_above_highest_ceramic_atom_angstrom": 1.34, "first_layer_to_nearest_ceramic_atom": {"Al–Si": {"least_angstrom": 2.41, "mean_angstrom": 2.57, "film_atoms": 11, "film_atoms_near_the_least": 11, "near_means_within_angstrom": 0.35}, "Al–Co": {"least_angstrom": 2.36, "mean_angstrom": 2.64, "film_atoms": 11, "film_atoms_near_the_least": 9, "near_means_within_angstrom": 0.35}}, "in_the_top_angstrom_of_a_cell_of_the_bare_face": "2 Si and 1 Co", "area_angstrom2": 81.2, "film_principal_strains": [0.069, 0.0024], "angle_as_laid_between_film_shortest_in_plane_bond_and_face_shortest_repeat_degrees": 11.4, "k_mesh": [4, 3, 1], "crystals": ["CoSi is indexed in P213, with a = 4.376 Å, as DFT relaxed it. It started from the Crystallography Open Database's entry 1010036, which PET-MAD relaxed first."], "structure_relaxed_by_PET_MAD": {"cell_angstrom": [[-6.188, 4.376, 0.0], [-6.188, -8.751, 0.0], [0.0, 0.0, 28.276]], "elements": ["Si", "Si", "Si", "Co", "Co", "Co", "Si", "Si", "Si", "Co", "Co", "Co", "Co", "Co", "Co", "Co", "Co", "Co", "Si", "Si", "Si", "Si", "Si", "Si", "Si", "Si", "Si", "Co", "Co", "Co", "Si", "Si", "Si", "Co", "Co", "Co", "Co", "Co", "Co", "Co", "Co", "Co", "Si", "Si", "Si", "Si", "Si", "Si", "Si", "Si", "Si", "Co", "Co", "Co", "Si", "Si", "Si", "Co", "Co", "Co", "Co", "Co", "Co", "Co", "Co", "Co", "Si", "Si", "Si", "Si", "Si", "Si", "Al", "Al", "Al", "Al", "Al", "Al", "Al", "Al", "Al", "Al", "Al", "Al", "Al", "Al", "Al", "Al", "Al", "Al", "Al", "Al", "Al", "Al", "Al", "Al", "Al", "Al", "Al", "Al", "Al", "Al", "Al", "Al", "Al", "Al", "Al", "Al", "Al", "Al", "Al", "Al", "Al", "Al", "Al", "Al"], "positions_angstrom": [[-9.147, -1.719, 5.5], [-9.147, -6.095, 5.5], [-2.959, -1.719, 5.5], [-8.607, -3.887, 6.094], [-2.418, 0.489, 6.094], [-8.607, 0.489, 6.094], [-6.723, -2.634, 6.042], [-6.723, -7.01, 6.042], [-6.723, 1.741, 6.042], [-6.255, -0.49, 6.728], [-6.255, -4.866, 6.728], [-6.255, 3.885, 6.728], [-10.795, -2.628, 6.892], [-4.607, 1.748, 6.892], [-4.607, -2.628, 6.892], [-8.393, -1.712, 7.656], [-8.393, -6.088, 7.656], [-2.205, -1.712, 7.656], [-4.101, -4.767, 7.426], [-10.289, -4.767, 7.426], [-4.101, -0.392, 7.426], [-7.729, -3.953, 8.167], [-1.541, 0.422, 8.167], [-7.729, 0.422, 8.167], [-6.16, -1.776, 8.536], [-6.16, -6.151, 8.536], [-6.16, 2.6, 8.536], [-11.71, -3.904, 9.136], [-5.522, 0.472, 9.136], [-5.522, -3.904, 9.136], [-9.87, -2.592, 9.112], [-3.682, 1.784, 9.112], [-3.682, -2.592, 9.112], [-9.282, -0.456, 9.768], [-9.282, -4.831, 9.768], [-3.094, -0.456, 9.768], [-7.72, -2.645, 10.03], [-7.725, -7.017, 10.045], [-7.731, 1.736, 10.039], [-5.296, -6.085, 10.68], [-5.301, 2.663, 10.671], [-5.288, -1.723, 10.66], [-7.152, -0.402, 10.659], [-7.149, -4.785, 10.663], [-0.971, -0.406, 10.66], [-10.838, -3.95, 11.242], [-4.65, 0.416, 11.251], [-4.64, -3.95, 11.256], [-9.278, -1.783, 11.605], [-9.271, -6.145, 11.635], [-3.096, -1.761, 11.656], [-8.616, -3.921, 12.182], [-2.442, 0.467, 12.196], [-8.612, 0.483, 12.199], [-6.712, -2.598, 12.235], [-6.742, -6.94, 12.306], [-6.753, 1.784, 12.291], [-6.192, -0.446, 12.847], [-6.176, -4.823, 12.927], [-6.192, 3.92, 12.866], [-10.794, -2.672, 13.109], [-4.628, 1.746, 13.093], [-4.604, -2.658, 13.139], [-8.325, -1.7, 13.69], [-8.39, -6.076, 13.856], [-2.263, -1.713, 13.873], [-4.038, -4.838, 13.687], [-10.247, -4.806, 13.689], [-4.145, -0.389, 13.813], [-7.722, -3.834, 14.271], [-1.521, 0.442, 14.247], [-7.723, 0.419, 14.366], [-2.945, -0.652, 16.152], [-6.343, 2.72, 15.049], [-3.97, 1.688, 15.446], [-6.204, -1.867, 15.004], [-3.77, -3.084, 15.58], [-6.125, 0.385, 16.357], [-9.086, -4.687, 16.127], [-5.808, -5.008, 15.553], [-9.211, -1.689, 15.881], [-7.6, -6.964, 16.26], [-11.412, -3.429, 15.51], [-4.441, 0.806, 18.296], [-1.65, 0.005, 18.324], [-5.237, 3.416, 17.65], [-6.98, -1.321, 18.156], [-4.173, -2.003, 18.143], [-7.5, 1.61, 18.264], [-9.153, -3.115, 18.247], [-6.316, -4.003, 18.106], [-9.711, -0.307, 18.14], [-8.628, -5.913, 18.389], [-5.681, -6.774, 18.186], [-5.77, 2.011, 20.472], [-2.957, 1.216, 20.472], [-0.144, 0.42, 20.472], [-8.02, 0.022, 20.472], [-5.208, -0.773, 20.472], [-2.395, -1.569, 20.472], [-10.27, -1.967, 20.472], [-7.458, -2.762, 20.472], [-4.645, -3.558, 20.472], [-9.708, -4.751, 20.472], [-6.895, -5.547, 20.472], [-3.52, -0.376, 22.776], [-6.895, 3.205, 22.776], [-4.082, 2.409, 22.776], [-5.77, -2.364, 22.776], [-2.957, -3.16, 22.776], [-6.333, 0.42, 22.776], [-8.02, -4.353, 22.776], [-5.208, -5.149, 22.776], [-8.583, -1.569, 22.776], [-7.458, -7.138, 22.776], [-10.833, -3.558, 22.776]]}, "structure_relaxed_by_DFT": {"cell_angstrom": [[-6.188, 4.376, 0.0], [-6.188, -8.751, 0.0], [0.0, 0.0, 28.276]], "elements": ["Si", "Si", "Si", "Co", "Co", "Co", "Si", "Si", "Si", "Co", "Co", "Co", "Co", "Co", "Co", "Co", "Co", "Co", "Si", "Si", "Si", "Si", "Si", "Si", "Si", "Si", "Si", "Co", "Co", "Co", "Si", "Si", "Si", "Co", "Co", "Co", "Co", "Co", "Co", "Co", "Co", "Co", "Si", "Si", "Si", "Si", "Si", "Si", "Si", "Si", "Si", "Co", "Co", "Co", "Si", "Si", "Si", "Co", "Co", "Co", "Co", "Co", "Co", "Co", "Co", "Co", "Si", "Si", "Si", "Si", "Si", "Si", "Al", "Al", "Al", "Al", "Al", "Al", "Al", "Al", "Al", "Al", "Al", "Al", "Al", "Al", "Al", "Al", "Al", "Al", "Al", "Al", "Al", "Al", "Al", "Al", "Al", "Al", "Al", "Al", "Al", "Al", "Al", "Al", "Al", "Al", "Al", "Al", "Al", "Al", "Al", "Al", "Al", "Al", "Al", "Al"], "positions_angstrom": [[-9.147, -1.719, 5.5], [-9.147, -6.095, 5.5], [-2.959, -1.719, 5.5], [-8.607, -3.887, 6.094], [-2.418, 0.489, 6.094], [-8.607, 0.489, 6.094], [-6.723, -2.634, 6.042], [-6.723, -7.01, 6.042], [-6.723, 1.741, 6.042], [-6.255, -0.49, 6.728], [-6.255, -4.866, 6.728], [-6.255, 3.885, 6.728], [-10.795, -2.628, 6.892], [-4.607, 1.748, 6.892], [-4.607, -2.628, 6.892], [-8.393, -1.712, 7.656], [-8.393, -6.088, 7.656], [-2.205, -1.712, 7.656], [-4.101, -4.767, 7.426], [-10.289, -4.767, 7.426], [-4.101, -0.392, 7.426], [-7.729, -3.953, 8.167], [-1.541, 0.422, 8.167], [-7.729, 0.422, 8.167], [-6.16, -1.776, 8.536], [-6.16, -6.151, 8.536], [-6.16, 2.6, 8.536], [-11.71, -3.904, 9.136], [-5.522, 0.472, 9.136], [-5.522, -3.904, 9.136], [-9.87, -2.592, 9.112], [-3.682, 1.784, 9.112], [-3.682, -2.592, 9.112], [-9.282, -0.456, 9.768], [-9.282, -4.831, 9.768], [-3.094, -0.456, 9.768], [-7.722, -2.642, 10.033], [-7.725, -7.015, 10.059], [-7.733, 1.743, 10.052], [-5.295, -6.087, 10.675], [-5.3, 2.662, 10.674], [-5.287, -1.722, 10.661], [-7.154, -0.399, 10.659], [-7.153, -4.785, 10.661], [-0.971, -0.404, 10.673], [-10.84, -3.956, 11.238], [-4.649, 0.418, 11.25], [-4.64, -3.95, 11.25], [-9.277, -1.784, 11.6], [-9.266, -6.151, 11.645], [-3.095, -1.763, 11.666], [-8.629, -3.924, 12.176], [-2.446, 0.454, 12.219], [-8.622, 0.477, 12.204], [-6.721, -2.601, 12.223], [-6.75, -6.946, 12.298], [-6.765, 1.786, 12.298], [-6.198, -0.452, 12.841], [-6.19, -4.828, 12.91], [-6.191, 3.91, 12.894], [-10.801, -2.682, 13.088], [-4.636, 1.741, 13.096], [-4.613, -2.671, 13.135], [-8.327, -1.685, 13.684], [-8.376, -6.054, 13.875], [-2.283, -1.727, 13.922], [-4.065, -4.853, 13.665], [-10.247, -4.809, 13.687], [-4.15, -0.395, 13.776], [-7.744, -3.815, 14.248], [-1.518, 0.435, 14.264], [-7.703, 0.412, 14.365], [-2.988, -0.666, 16.146], [-6.369, 2.699, 15.091], [-3.952, 1.717, 15.417], [-6.2, -1.913, 14.965], [-3.763, -3.119, 15.581], [-6.022, 0.309, 16.312], [-9.07, -4.681, 16.116], [-5.86, -4.986, 15.515], [-9.235, -1.619, 15.861], [-7.601, -6.959, 16.255], [-11.417, -3.403, 15.464], [-4.474, 0.844, 18.324], [-1.68, 0.023, 18.329], [-5.206, 3.529, 17.744], [-7.022, -1.294, 18.161], [-4.208, -2.0, 18.151], [-7.46, 1.611, 18.224], [-9.195, -3.12, 18.239], [-6.359, -3.991, 18.105], [-9.754, -0.304, 18.164], [-8.626, -5.902, 18.389], [-5.683, -6.746, 18.189], [-5.772, 2.009, 20.481], [-2.959, 1.213, 20.481], [-0.146, 0.417, 20.481], [-8.022, 0.02, 20.481], [-5.209, -0.776, 20.481], [-2.396, -1.572, 20.481], [-10.272, -1.969, 20.481], [-7.459, -2.765, 20.481], [-4.646, -3.56, 20.481], [-9.709, -4.754, 20.481], [-6.897, -5.549, 20.481], [-3.521, -0.378, 22.784], [-6.896, 3.202, 22.784], [-4.084, 2.406, 22.784], [-5.771, -2.367, 22.784], [-2.959, -3.163, 22.784], [-6.334, 0.418, 22.784], [-8.022, -4.356, 22.784], [-5.209, -5.152, 22.784], [-8.584, -1.572, 22.784], [-7.459, -7.14, 22.784], [-10.834, -3.56, 22.784]]}, "work_of_adhesion_is_capped": "The calculated work to part is larger than the metal's own work of cohesion, so the work of adhesion is the latter. The work to part is the interface's, and a margin of under about 0.1 J/m² doesn't settle which would break first.", "notes_on_the_results": {"known_limit": "The work to part is the strained film's, while the metal's surface energy is the unstrained one. The contact angle, the cap on the work of adhesion and any interface energy therefore mix the two, and may be biased where the strain changes the film's area by over 5%, as it does in this cell. The size of that bias wasn't calculated. ", "warnings": ["The first layer's atoms have moved sideways against one another by 0.6 Å in rms, so that layer has turned or rearranged under the rest of the film, and the results are for that structure. In PET-MAD this placing takes 1.96 J/m² to part, against a median of 1.93 for all 16.", "By PET-MAD's energies of known phases, these two would react, by 0.09 eV an atom. This is their contact before any new phase has grown."]}, "run_times": ["search of a film's placings with PET-MAD (116 atoms): 104 s on 16 vCPUs (AMD EPYC).", "r²SCAN+rVV10 relaxation of a slab, 6 runs (44 to 116 atoms): 23 to 679 s each on 16 vCPUs (AMD EPYC, Intel Xeon)."]}